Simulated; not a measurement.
{"material": "Fm-3m PtIn₂(110) on C2/m NbSb₂(001)", "family": "joints between two conductors", "design": {"substrate": "NbSb2", "film": "PtIn2", "fit": 1}, "method": "One abrupt interface between two stoichiometric slabs in vacuum, at 0 K, with the film strained to the substrate. Indices are on the axes of each space group's standard setting. Each crystal was relaxed beforehand in r²SCAN+rVV10 in VASP. The learned potential PET-MAD ranked its faces and endings, and with D3 chose the arrangement, and but for magnetic metals and some other magnets set the film's thinning and inner displacements and each slab's far face, which DFT holds as they are. r²SCAN+rVV10 in our DFT code (PAW, 480 eV, dipole correction) relaxed up to 6 Å on each side of the interface, and the same atoms of each slab alone, for up to three pairs of endings. The values are those of the pair with the highest work of separation less the cost of its two cuts, which is the potential's less what the bare slabs gain in DFT.", "check_against_measurements": {"summary": "The works were compared with published values for 30 pairs. The 6 pairs of solid elements, whose values rest on estimated surface energies, were 0.27 J/m² off (root mean square), but the 24 of a metal on a carbide, nitride or boride, mostly measured as liquid drops and then raised by 28% (the median by which the solid metals' calculated surface energies exceed their liquids' measured surface tensions), were 1.3 J/m² too high on average, and their differences hardly beat predicting none (1.15 against 1.26 J/m²). The work functions of 41 faces, nearly all of elements, were 0.31 eV off, and 0.11 eV too low on average. Works between other compounds, and the distance, are unchecked. About a fifth of the library was added after this comparison: most of its magnets, ordered alloys and semimetals, every crystal of over 24 atoms, and those with Pr, Nd or a noble gas.", "properties": {"work of separation": {"bar": "missed, with an error in a change of 1.18 J/m², against a bar of 0.45 and 1.44 for predicting no change", "least_change_taken_as_resolved": "1.45 J/m²"}, "contact potential": {"bar": "missed, with an error in a change of 0.41 eV, against a bar of 0.30 and 0.82 for predicting no change", "least_change_taken_as_resolved": "0.45 eV"}}}, "warnings": ["Nothing tests how far the two crystals would react in time, or whether this interface could be grown. Other faces, endings or oxygen contents can give very different values."], "caution": "Some of these results are doubtful; see the notes after them.", "substrate": {"formula": "NbSb2", "space_group": "C2/m", "lattice_lengths_A": [10.262, 3.658, 8.371], "face": "(001)", "cells_in_the_ending": 1, "outer_planes_before_relaxing": "Nb, Sb at 0.6 Å, Sb at 2.2 Å, Nb at 2.8 Å", "on_the_relaxed_bare_face": "each element's outermost atom lies at a depth of 0.0 Å for Sb and 0.1 Å for Nb", "bare_work_function_eV": 3.76}, "film": {"formula": "PtIn2", "space_group": "Fm-3m", "lattice_lengths_A": [6.387, 6.387, 6.387], "face": "(110)", "cells_in_the_ending": 1, "outer_planes_before_relaxing": "PtIn₂, PtIn₂ at 2.3 Å", "on_the_relaxed_bare_face": "each element's outermost atom lies at a depth of 0.0 Å for In and 0.1 Å for Pt", "note": "The lattice lengths are the unstrained crystal's, and the bare levels the strained film's.", "bare_work_function_eV": 4.51}, "fit": "4 cells of PtIn₂(110) on 6 of NbSb₂(001), with [1-11] along [110], in 112.6 Å² and 144 atoms; the film is strained by −0.8% and −1.6% in the plane and +1.6% along its normal", "values": {"work_of_separation_J_per_m2": 2.11, "shortest_distance_across_A": 2.68, "contact_potential_eV": 0.76}, "standard_errors": {}, "definitions": {"work_of_separation_J_per_m2": "The energy to part the interface into two relaxed slabs, with the film still strained.", "shortest_distance_across_A": "The shortest distance between an atom of the substrate and one of the film.", "contact_potential_eV": "The film's work function less the substrate's, on the bare faces that join."}, "search": ["the learned potential PET-MAD, with D3's dispersion, relaxed 30 placings of 3 pairs of endings, and has a work of separation of 2.29 J/m² for this one", "NbSb₂ ends, before relaxing and in one cell of its face, in Nb, Sb at 0.6 Å, Sb at 2.2 Å, Nb at 2.8 Å", "PtIn₂ ends, before relaxing and in one cell of its face, in PtIn₂, PtIn₂ at 2.3 Å"], "other_endings": ["in the same DFT with NbSb₂ ending in Sb, Nb at 2.0 Å, Sb at 2.6 Å, which ranks 0.70 J/m² behind: contact potential −0.17 eV and work of separation 1.38 J/m², with a bare work function of 4.69 eV for NbSb₂ and Pt–Sb nearest across (its joined cell's furthest atom, of In, moved 0.79 Å; less sure, for a rearranged bare slab)", "in the same DFT with NbSb₂ ending in Sb, Sb at 0.5 Å, Nb at 2.5 Å, which ranks 1.07 J/m² behind: contact potential −0.16 eV and work of separation 1.08 J/m², with a bare work function of 4.68 eV for NbSb₂ and Pt–Sb nearest across (its joined cell's furthest atom, of Sb, moved 0.42 Å)"], "bonding": "shortest distance across 2.68 Å (Pt–Nb, the film's atom first); contacts within 1.17 times their covalent radii and 0.7 Å of both atoms' shortest: Pt–Nb 3.6 per nm² at 2.68–2.70 Å, In–Nb 10.7 per nm² at 2.80–3.18 Å, Pt–Sb 3.6 per nm² at 2.88–3.21 Å, In–Sb 3.6 per nm² at 2.98–3.19 Å", "structure": {"cell_A": [[-3.658, 10.262, 0.0], [-10.974, 0.0, 0.0], [0.0, 0.0, 40.32]], "symbols": "Sb Sb Nb Sb Sb Nb Sb Sb Nb Sb Sb Nb Sb Sb Nb Sb Sb Nb Sb Sb Nb Sb Sb Nb Sb Sb Nb Sb Sb Nb Sb Sb Nb Sb Sb Nb Sb Sb Nb Sb Sb Nb Sb Sb Nb Sb Sb Nb Sb Sb Nb Sb Sb Nb Sb Sb Nb Sb Sb Nb Sb Sb Nb Sb Sb Nb Sb Sb Nb Sb Sb Nb Pt In In Pt In In Pt In In Pt In In Pt In In Pt In In Pt In In Pt In In Pt In In Pt In In Pt In In Pt In In Pt In In Pt In In Pt In In Pt In In Pt In In Pt In In Pt In In Pt In In Pt In In Pt In In Pt In In Pt In In", "substrate_atoms": 72, "positions_from_the_learned_potential_A": [[-7.32, 5.7, 7.01], [-5.49, 7.87, 7.72], [-7.32, 6.86, 9.7], [-7.32, 9.79, 10.25], [-5.49, 7.51, 11.88], [-7.32, 5.31, 12.46], [-7.32, 9.54, 14.44], [-7.32, 6.79, 14.96], [-5.46, 5.88, 16.94], [-5.49, 8.8, 17.44], [-7.29, 6.64, 19.05], [-7.34, 9.5, 19.55], [-5.49, 0.57, 7.01], [-3.66, 2.74, 7.72], [-5.49, 1.73, 9.7], [-5.49, 4.66, 10.25], [-3.66, 2.38, 11.88], [-5.49, 0.18, 12.46], [-5.49, 4.41, 14.44], [-5.49, 1.66, 14.96], [-3.65, 0.75, 16.96], [-3.65, 3.67, 17.48], [-5.56, 1.5, 19.07], [-5.52, 4.36, 19.55], [-3.66, 5.7, 7.01], [-12.8, 7.87, 7.72], [-3.66, 6.86, 9.7], [-3.66, 9.79, 10.25], [-12.8, 7.51, 11.88], [-3.66, 5.31, 12.46], [-3.66, 9.54, 14.44], [-3.66, 6.79, 14.96], [-12.8, 5.87, 16.98], [-12.83, 8.78, 17.47], [-3.64, 6.53, 19.28], [-3.71, 9.44, 19.58], [-1.83, 0.57, 7.01], [-10.97, 2.74, 7.72], [-1.83, 1.73, 9.7], [-1.83, 4.66, 10.25], [-10.97, 2.38, 11.88], [-1.83, 0.18, 12.46], [-1.83, 4.41, 14.44], [-1.83, 1.66, 14.96], [-10.98, 0.75, 16.96], [-10.94, 3.65, 17.48], [-1.85, 1.47, 19.26], [-1.8, 4.35, 19.55], [-10.98, 5.7, 7.01], [-9.15, 7.87, 7.72], [-10.97, 6.86, 9.7], [-10.97, 9.79, 10.25], [-9.14, 7.51, 11.88], [-10.97, 5.31, 12.46], [-10.97, 9.54, 14.44], [-10.97, 6.79, 14.96], [-9.15, 5.88, 16.95], [-9.18, 8.8, 17.46], [-10.91, 6.57, 19.2], [-11.01, 9.5, 19.54], [-9.15, 0.57, 7.01], [-7.32, 2.74, 7.72], [-9.14, 1.73, 9.7], [-9.14, 4.66, 10.25], [-7.32, 2.38, 11.88], [-9.14, 0.18, 12.46], [-9.14, 4.41, 14.44], [-9.14, 1.66, 14.96], [-7.34, 0.75, 16.94], [-7.29, 3.67, 17.41], [-9.19, 1.39, 19.19], [-9.03, 4.33, 19.55], [-2.77, 4.3, 33.18], [-3.7, 6.86, 33.31], [-5.5, 4.3, 33.31], [-6.43, 3.02, 31.0], [-3.69, 3.03, 30.97], [-12.83, 5.57, 30.97], [-2.77, 4.3, 28.7], [-3.68, 6.88, 28.7], [-5.52, 4.28, 28.7], [-6.42, 3.03, 26.41], [-3.69, 3.02, 26.45], [-12.84, 5.58, 26.43], [-2.84, 4.32, 24.22], [-3.72, 6.96, 24.1], [-5.55, 4.23, 24.04], [-6.42, 2.97, 21.7], [-3.63, 3.16, 21.68], [-12.9, 5.67, 22.06], [-10.09, 1.73, 33.18], [-11.02, 4.29, 33.31], [-1.84, 1.74, 33.31], [-2.77, 0.45, 31.0], [-11.0, 0.46, 30.97], [-9.18, 3.0, 30.97], [-10.09, 1.73, 28.7], [-11.0, 4.32, 28.7], [-1.87, 1.71, 28.7], [-2.78, 0.44, 26.43], [-11.02, 0.46, 26.44], [-9.15, 3.0, 26.45], [-10.07, 1.73, 24.25], [-11.03, 4.31, 24.18], [-1.92, 1.76, 24.14], [-2.78, 0.5, 21.79], [-11.01, 0.55, 22.06], [-9.16, 2.9, 22.01], [-10.09, 9.43, 33.18], [-7.36, 1.73, 33.31], [-12.81, 9.43, 33.31], [-13.75, 8.15, 31.0], [-11.0, 8.16, 30.97], [-5.52, 0.44, 30.97], [-10.09, 9.43, 28.7], [-7.34, 1.75, 28.7], [-12.84, 9.41, 28.7], [-13.77, 8.14, 26.44], [-11.01, 8.14, 26.46], [-5.51, 0.45, 26.46], [-10.02, 9.38, 24.26], [-7.26, 1.71, 24.1], [-12.79, 9.41, 24.2], [-13.67, 8.27, 21.82], [-10.95, 8.11, 22.03], [-5.53, 0.28, 21.82], [-6.43, 6.86, 33.18], [-7.36, 9.43, 33.31], [-9.16, 6.87, 33.31], [-10.09, 5.58, 31.0], [-7.35, 5.59, 30.97], [-5.52, 8.14, 30.97], [-6.43, 6.86, 28.7], [-7.34, 9.45, 28.7], [-9.18, 6.84, 28.7], [-10.07, 5.58, 26.44], [-7.31, 5.62, 26.36], [-5.55, 8.1, 26.36], [-6.44, 6.85, 23.99], [-7.28, 9.46, 24.09], [-9.18, 6.76, 24.08], [-10.21, 5.45, 21.75], [-7.4, 5.54, 21.81], [-5.54, 8.1, 21.67]], "relaxed_positions_A": [[-7.32, 5.7, 7.01], [-5.49, 7.87, 7.72], [-7.32, 6.86, 9.7], [-7.32, 9.79, 10.25], [-5.49, 7.51, 11.88], [-7.32, 5.31, 12.46], [-7.32, 9.54, 14.44], [-7.32, 6.79, 14.96], [-5.47, 5.88, 16.95], [-5.49, 8.82, 17.46], [-7.28, 6.63, 19.08], [-7.34, 9.5, 19.57], [-5.49, 0.57, 7.01], [-3.66, 2.74, 7.72], [-5.49, 1.73, 9.7], [-5.49, 4.66, 10.25], [-3.66, 2.38, 11.88], [-5.49, 0.18, 12.46], [-5.49, 4.41, 14.44], [-5.49, 1.66, 14.96], [-3.65, 0.75, 16.98], [-3.65, 3.69, 17.48], [-5.56, 1.49, 19.09], [-5.48, 4.38, 19.59], [-3.66, 5.7, 7.01], [-12.8, 7.87, 7.72], [-3.66, 6.86, 9.7], [-3.66, 9.79, 10.25], [-12.8, 7.51, 11.88], [-3.66, 5.31, 12.46], [-3.66, 9.54, 14.44], [-3.66, 6.79, 14.96], [-12.8, 5.89, 17.0], [-12.85, 8.81, 17.51], [-3.64, 6.53, 19.3], [-3.73, 9.48, 19.62], [-1.83, 0.57, 7.01], [-10.97, 2.74, 7.72], [-1.83, 1.73, 9.7], [-1.83, 4.66, 10.25], [-10.97, 2.38, 11.88], [-1.83, 0.18, 12.46], [-1.83, 4.41, 14.44], [-1.83, 1.66, 14.96], [-10.99, 0.76, 16.96], [-10.96, 3.67, 17.49], [-1.85, 1.45, 19.23], [-1.83, 4.33, 19.58], [-10.98, 5.7, 7.01], [-9.15, 7.87, 7.72], [-10.97, 6.86, 9.7], [-10.97, 9.79, 10.25], [-9.14, 7.51, 11.88], [-10.97, 5.31, 12.46], [-10.97, 9.54, 14.44], [-10.97, 6.79, 14.96], [-9.16, 5.88, 16.97], [-9.19, 8.82, 17.48], [-10.93, 6.58, 19.19], [-11.01, 9.55, 19.58], [-9.15, 0.57, 7.01], [-7.32, 2.74, 7.72], [-9.14, 1.73, 9.7], [-9.14, 4.66, 10.25], [-7.32, 2.38, 11.88], [-9.14, 0.18, 12.46], [-9.14, 4.41, 14.44], [-9.14, 1.66, 14.96], [-7.35, 0.75, 16.96], [-7.28, 3.69, 17.44], [-9.21, 1.4, 19.21], [-9.06, 4.36, 19.53], [-2.74, 4.31, 33.12], [-3.68, 6.87, 33.26], [-5.47, 4.31, 33.26], [-6.41, 3.03, 30.95], [-3.66, 3.04, 30.92], [-12.81, 5.58, 30.92], [-2.75, 4.31, 28.65], [-3.65, 6.89, 28.65], [-5.5, 4.29, 28.65], [-6.39, 3.06, 26.38], [-3.67, 3.01, 26.41], [-12.81, 5.58, 26.39], [-2.81, 4.3, 24.17], [-3.7, 6.95, 24.08], [-5.5, 4.25, 24.05], [-6.36, 2.98, 21.71], [-3.59, 3.15, 21.69], [-12.88, 5.71, 22.05], [-10.06, 1.74, 33.12], [-10.99, 4.3, 33.26], [-1.82, 1.75, 33.26], [-2.75, 0.46, 30.95], [-10.98, 0.47, 30.92], [-9.15, 3.01, 30.92], [-10.06, 1.74, 28.65], [-10.97, 4.33, 28.65], [-1.84, 1.72, 28.65], [-2.74, 0.43, 26.4], [-11.0, 0.46, 26.4], [-9.11, 3.03, 26.41], [-10.03, 1.75, 24.21], [-11.01, 4.31, 24.16], [-1.88, 1.75, 24.12], [-2.8, 0.49, 21.78], [-11.02, 0.56, 22.07], [-9.11, 2.9, 21.98], [-10.06, 9.44, 33.12], [-7.33, 1.74, 33.26], [-12.79, 9.44, 33.26], [-13.72, 8.16, 30.95], [-10.98, 8.17, 30.92], [-5.49, 0.45, 30.92], [-10.06, 9.44, 28.65], [-7.31, 1.76, 28.65], [-12.81, 9.42, 28.65], [-13.75, 8.14, 26.4], [-11.0, 8.13, 26.43], [-5.48, 0.47, 26.42], [-10.02, 9.41, 24.23], [-7.26, 1.73, 24.11], [-12.77, 9.43, 24.18], [-13.66, 8.3, 21.81], [-10.94, 8.07, 22.01], [-5.52, 0.29, 21.86], [-6.4, 6.87, 33.12], [-7.33, 9.43, 33.26], [-9.13, 6.88, 33.26], [-10.06, 5.59, 30.95], [-7.32, 5.6, 30.92], [-5.49, 8.14, 30.92], [-6.4, 6.87, 28.65], [-7.31, 9.46, 28.65], [-9.16, 6.85, 28.65], [-10.06, 5.59, 26.4], [-7.31, 5.63, 26.32], [-5.51, 8.11, 26.32], [-6.42, 6.86, 23.96], [-7.28, 9.45, 24.1], [-9.17, 6.79, 24.07], [-10.17, 5.43, 21.75], [-7.4, 5.52, 21.85], [-5.5, 8.11, 21.67]], "largest_force_eV_per_A": 0.03}, "notes_on_the_results": {"warnings": ["NbSb₂ has few states at its Fermi level, which its faces, strain or doping can therefore move, and it's calculated without spin–orbit coupling."]}, "run_times": ["structure search with the learned potential PET-MAD and D3 (144 atoms): 224 s on 16 vCPUs (Intel Xeon).", "r²SCAN+rVV10 relaxation of a slab in our DFT code, 7 runs (72 to 144 atoms): 52 to 1,960 s each on 16 vCPUs (AMD EPYC, Intel Xeon).", "r²SCAN+rVV10 single point of a slab in our DFT code, 3 runs (144 atoms): 227 to 326 s each on 60 vCPUs (AMD EPYC, Intel Xeon).", "r²SCAN+rVV10 single point of a slab in our DFT code, 4 runs (72 atoms): 37 to 198 s each on 16 vCPUs (AMD EPYC, Intel Xeon)."]}